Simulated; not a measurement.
{"material": "amorphous Ga₀.₈Al₀.₂O₁.₅ on GaAs", "family": "amorphous insulators on silicon, germanium and other cubic channels", "design": {"channel": "GaAs", "host": "Ga", "guest": "Al", "share": 0.2, "nitrogen": 0}, "what": "one periodic stack of amorphous Ga₀.₈Al₀.₂O₁.₅ and GaAs(001), with two interfaces", "formula": "Al12Ga96As40O102", "method": "A stack is periodic, with two abrupt interfaces on GaAs(001), and has no native oxide, interlayer, hydrogen or fixed charge. Both of the channel's faces end in Ga. The insulator has just enough extra anions to take the electrons of the faces' cut bonds. The insulator was melted and quenched between the faces by the learned potential PET-MAD, with every mass set to 25 u, under restraints that keep the channel whole, its back bonds free of anions, the anions apart and the film unpolarised. Then r²SCAN relaxed it for up to about eight steps at one k-point, with the channel's inner planes held, and lined up the two sides by the potentials at their atoms. The insulator's edges are medians over 6 cells of the glass alone, which PET-MAD quenched and r²SCAN relaxed. They are from PBE0 with 1/ε∞ of exact exchange, in one snapshot of PET-MAD's zero-point and 300 K vibrations. The channel's edges are HSE06's at r²SCAN's lattice, with the valence edge raised as spin–orbit coupling raises r²SCAN's. The code is our DFT code, but for the channel's lattice and spin–orbit shift and the glass's ε∞, which are VASP's.", "check_against_measurements": {"summary": "This method failed its check, against internal photoemission from one group on 12 channels and photoemission from seven groups on silicon. Between channels, a change in the insulator's conduction edge over the channel's valence edge was 0.68 eV off (root mean square), where 0.5 was allowed and predicting no change gives 0.70. A change of insulator was 0.69 eV off for electrons, against 0.64, and 0.87 for holes, against 0.92. Without silica, both were about twice as far off as predicting no change. Against internal photoemission, the conduction edges of insulators other than silica lay 0.5 eV too low on silicon, on average, and 0.5 eV too high on germanium. Barriers for holes were 0.7 eV too high on average, and Al₂O₃'s and HfO₂'s on silicon 0.9 to 2.3 eV too high. Nine of the alloy channels weren't compared, SiGe among them. The channel's gap, which the barrier for electrons subtracts, is unchecked, as are the density, the permittivity and the bonds.", "properties": {}}, "caveats": ["The potential feels no long-range field, and it sets where the ions near the interface end up, and so the interface's dipole. Melting eight pairs again in r²SCAN moved their mean barriers by up to 0.7 eV, and the standard errors leave that out.", "A stack has a gap if r²SCAN gives it over 0.3 eV at its one k-point. The others are averaged in, and the mean is unsound if they are the majority.", "By our own rule, a cell is partly crystallised if its cations' strongest Bragg peak is over half a perfect crystal's. Glassy ones have 0.15 to 0.4 of it, and some lie between.", "The hybrid's gaps of these glasses can miss those of real films by about 2 eV either way. Silica's is 9.9 eV against a measured 8.9 (Afanas'ev and Stesmans, 2000)."], "this_stack": {"electron_barrier_ev": -0.143, "hole_barrier_ev": 3.924, "r2scan_gap_at_one_k_point_ev": 0.917}, "mean_of_all_stacks": {"electron_barrier_ev": 0.15, "hole_barrier_ev": 3.63, "percent_with_a_gap": 100.0}, "partly_crystallised": false, "strongest_bragg_peak_of_the_cations": 0.212, "mean_atom_of_the_channel_faces": {"bonds_to_insulator_anions": 2.188, "bonds_to_insulator_cations": 0.312, "bonds_along_the_face": 0.0, "share_with_under_four_bonds": 0.0}, "largest_force_left_ev_angstrom": 0.045, "quench_ps": 14.1, "structure_from_learned_potential": {"lattice_angstrom": [[11.336, 0.0, 0.0], [0.0, 11.336, 0.0], [0.0, 0.0, 31.854]], "sites_fractional": [["Ga", 0.0154, 0.027, 0.4324], ["Ga", 0.2462, 0.2339, 0.4434], ["Ga", 0.9964, 0.4957, 0.4498], ["Ga", 0.2869, 0.7882, 0.4453], ["Ga", 0.49, 0.002, 0.4381], ["Ga", 0.772, 0.2836, 0.4498], ["Ga", 0.469, 0.4873, 0.4516], ["Ga", 0.8072, 0.8091, 0.4476], ["As", 0.1319, 0.3826, 0.4036], ["As", 0.377, 0.1325, 0.3946], ["As", 0.1345, 0.8774, 0.3991], ["As", 0.3784, 0.6303, 0.4038], ["As", 0.6284, 0.3913, 0.4068], ["As", 0.8683, 0.1428, 0.398], ["As", 0.6419, 0.8869, 0.4018], ["As", 0.8841, 0.6375, 0.4051], ["Ga", 0.0062, 0.2602, 0.3568], ["Ga", 0.254, 0.0021, 0.3538], ["Ga", 0.0051, 0.7507, 0.3566], ["Ga", 0.2523, 0.5036, 0.3575], ["Ga", 0.5091, 0.26, 0.3568], ["Ga", 0.7535, 0.0079, 0.3546], ["Ga", 0.5111, 0.7548, 0.3584], ["Ga", 0.7552, 0.5112, 0.359], ["As", 0.125, 0.125, 0.3114], ["As", 0.375, 0.375, 0.3114], ["As", 0.125, 0.625, 0.3114], ["As", 0.375, 0.875, 0.3114], ["As", 0.625, 0.125, 0.3114], ["As", 0.875, 0.375, 0.3114], ["As", 0.625, 0.625, 0.3114], ["As", 0.875, 0.875, 0.3114], ["Ga", 0.0, 0.0, 0.2669], ["Ga", 0.25, 0.25, 0.2669], ["Ga", 0.0, 0.5, 0.2669], ["Ga", 0.25, 0.75, 0.2669], ["Ga", 0.5, 0.0, 0.2669], ["Ga", 0.75, 0.25, 0.2669], ["Ga", 0.5, 0.5, 0.2669], ["Ga", 0.75, 0.75, 0.2669], ["As", 0.125, 0.375, 0.2224], ["As", 0.375, 0.125, 0.2224], ["As", 0.125, 0.875, 0.2224], ["As", 0.375, 0.625, 0.2224], ["As", 0.625, 0.375, 0.2224], ["As", 0.875, 0.125, 0.2224], ["As", 0.625, 0.875, 0.2224], ["As", 0.875, 0.625, 0.2224], ["Ga", 0.0, 0.25, 0.1779], ["Ga", 0.25, 0.0, 0.1779], ["Ga", 0.0, 0.75, 0.1779], ["Ga", 0.25, 0.5, 0.1779], ["Ga", 0.5, 0.25, 0.1779], ["Ga", 0.75, 0.0, 0.1779], ["Ga", 0.5, 0.75, 0.1779], ["Ga", 0.75, 0.5, 0.1779], ["As", 0.125, 0.125, 0.1335], ["As", 0.375, 0.375, 0.1335], ["As", 0.125, 0.625, 0.1335], ["As", 0.375, 0.875, 0.1335], ["As", 0.625, 0.125, 0.1335], ["As", 0.875, 0.375, 0.1335], ["As", 0.625, 0.625, 0.1335], ["As", 0.875, 0.875, 0.1335], ["Ga", 0.9922, 0.0021, 0.087], ["Ga", 0.2492, 0.2521, 0.0887], ["Ga", 0.9947, 0.4985, 0.0883], ["Ga", 0.2521, 0.7452, 0.0883], ["Ga", 0.5015, 0.996, 0.0882], ["Ga", 0.7559, 0.245, 0.0875], ["Ga", 0.4973, 0.4976, 0.0883], ["Ga", 0.7524, 0.7507, 0.0884], ["As", 0.1345, 0.388, 0.0464], ["As", 0.3723, 0.1178, 0.0441], ["As", 0.1169, 0.8607, 0.0447], ["As", 0.3694, 0.6149, 0.0421], ["As", 0.6213, 0.3689, 0.0449], ["As", 0.8829, 0.133, 0.0406], ["As", 0.6258, 0.8688, 0.0412], ["As", 0.8675, 0.6216, 0.0425], ["Ga", 0.1094, 0.2623, 0.987], ["Ga", 0.2355, 0.9927, 0.004], ["Ga", 0.0204, 0.7122, 0.9981], ["Ga", 0.2509, 0.5004, 0.9863], ["Ga", 0.5153, 0.2244, 0.0014], ["Ga", 0.738, 0.0181, 0.0024], ["Ga", 0.5138, 0.7209, 0.0013], ["Ga", 0.7225, 0.5094, 0.9993], ["O", 0.1751, 0.4489, 0.7355], ["Ga", 0.1428, 0.9381, 0.6619], ["O", 0.7666, 0.8758, 0.6618], ["O", 0.2817, 0.7395, 0.5039], ["Al", 0.6189, 0.1766, 0.9237], ["Ga", 0.9141, 0.1152, 0.941], ["O", 0.1548, 0.248, 0.6879], ["O", 0.8698, 0.3762, 0.8776], ["Al", 0.9262, 0.7388, 0.8324], ["Ga", 0.6058, 0.0686, 0.6098], ["O", 0.9024, 0.372, 0.4691], ["O", 0.0242, 0.0577, 0.9046], ["O", 0.8049, 0.7513, 0.8012], ["O", 0.4282, 0.8594, 0.8757], ["Ga", 0.9313, 0.2737, 0.5177], ["O", 0.1088, 0.1372, 0.4592], ["O", 0.7086, 0.8004, 0.907], ["Ga", 0.4472, 0.2274, 0.5002], ["O", 0.8199, 0.2182, 0.8122], ["O", 0.6768, 0.9893, 0.562], ["O", 0.942, 0.8673, 0.8644], ["O", 0.295, 0.1721, 0.4967], ["Ga", 0.3098, 0.4342, 0.7715], ["Ga", 0.861, 0.8472, 0.9168], ["Ga", 0.1581, 0.334, 0.5726], ["O", 0.4921, 0.2693, 0.9445], ["Ga", 0.208, 0.7032, 0.7902], ["O", 0.9192, 0.9288, 0.4687], ["Ga", 0.1934, 0.4084, 0.6766], ["O", 0.0427, 0.7074, 0.7965], ["O", 0.1657, 0.6926, 0.7321], ["Ga", 0.5231, 0.4639, 0.5538], ["O", 0.3629, 0.4961, 0.9381], ["Ga", 0.7086, 0.2452, 0.6663], ["Ga", 0.278, 0.6824, 0.6916], ["O", 0.5997, 0.5964, 0.9733], ["Ga", 0.9281, 0.3484, 0.6235], ["O", 0.6202, 0.9369, 0.8289], ["O", 0.1202, 0.7416, 0.5676], ["O", 0.9235, 0.5293, 0.7387], ["O", 0.3283, 0.3689, 0.8707], ["O", 0.68, 0.4709, 0.5688], ["O", 0.7144, 0.2932, 0.726], ["Ga", 0.55, 0.542, 0.8174], ["O", 0.7326, 0.7737, 0.4946], ["Ga", 0.3316, 0.9285, 0.835], ["O", 0.5216, 0.8394, 0.5349], ["O", 0.4249, 0.4487, 0.6015], ["O", 0.3123, 0.279, 0.7908], ["O", 0.531, 0.0844, 0.489], ["O", 0.1414, 0.1041, 0.9767], ["O", 0.2876, 0.1758, 0.9028], ["O", 0.9823, 0.2665, 0.9508], ["Ga", 0.5954, 0.4128, 0.7275], ["O", 0.6923, 0.6307, 0.6513], ["O", 0.1264, 0.4926, 0.8905], ["Al", 0.8574, 0.3424, 0.9314], ["O", 0.1992, 0.4967, 0.5642], ["O", 0.7153, 0.7298, 0.5835], ["Ga", 0.9878, 0.2135, 0.8048], ["Al", 0.9828, 0.777, 0.5896], ["O", 0.2952, 0.8337, 0.7924], ["O", 0.2716, 0.5579, 0.8102], ["O", 0.3844, 0.6924, 0.5858], ["O", 0.671, 0.5577, 0.7276], ["O", 0.6264, 0.841, 0.7354], ["O", 0.762, 0.237, 0.5064], ["Ga", 0.0697, 0.5908, 0.5467], ["Ga", 0.3808, 0.834, 0.6179], ["O", 0.0245, 0.3857, 0.8111], ["O", 0.5408, 0.3095, 0.5372], ["Al", 0.9042, 0.8196, 0.6759], ["O", 0.128, 0.6068, 0.9713], ["O", 0.9786, 0.7551, 0.9429], ["O", 0.6219, 0.1145, 0.9788], ["O", 0.9239, 0.6699, 0.6807], ["Ga", 0.9977, 0.6802, 0.7384], ["Ga", 0.9924, 0.4709, 0.8582], ["O", 0.6391, 0.0868, 0.6686], ["O", 0.0894, 0.3737, 0.6245], ["O", 0.5816, 0.3608, 0.6708], ["Ga", 0.3252, 0.8085, 0.9174], ["O", 0.3907, 0.8983, 0.4612], ["Ga", 0.6849, 0.9629, 0.7025], ["Ga", 0.2891, 0.5318, 0.8718], ["Ga", 0.7745, 0.5742, 0.6009], ["Ga", 0.1882, 0.0556, 0.9189], ["O", 0.4339, 0.6626, 0.6986], ["O", 0.9835, 0.033, 0.7965], ["O", 0.4784, 0.5616, 0.5098], ["O", 0.1974, 0.9548, 0.8674], ["O", 0.9779, 0.1195, 0.5294], ["O", 0.1136, 0.1704, 0.8376], ["O", 0.8774, 0.3354, 0.5694], ["Al", 0.3486, 0.3187, 0.9245], ["O", 0.937, 0.8379, 0.7298], ["O", 0.0118, 0.8588, 0.6377], ["O", 0.7773, 0.2076, 0.9283], ["Ga", 0.0448, 0.9967, 0.8499], ["Al", 0.1445, 0.1409, 0.517], ["Ga", 0.081, 0.6436, 0.9133], ["O", 0.2143, 0.1787, 0.5715], ["O", 0.397, 0.347, 0.4637], ["Ga", 0.3021, 0.561, 0.6027], ["Ga", 0.4949, 0.5883, 0.9269], ["O", 0.6753, 0.2215, 0.6071], ["O", 0.2295, 0.562, 0.6544], ["O", 0.0372, 0.0247, 0.7027], ["Ga", 0.5647, 0.0983, 0.8413], ["O", 0.4476, 0.7392, 0.9472], ["O", 0.9526, 0.6264, 0.8702], ["Ga", 0.6647, 0.816, 0.794], ["O", 0.3815, 0.1024, 0.7228], ["Ga", 0.6527, 0.7775, 0.6336], ["O", 0.4701, 0.0731, 0.5747], ["Ga", 0.415, 0.1596, 0.7724], ["Ga", 0.739, 0.8429, 0.5442], ["Ga", 0.7367, 0.3309, 0.8454], ["O", 0.2427, 0.3391, 0.9659], ["O", 0.2613, 0.8187, 0.6596], ["O", 0.618, 0.2404, 0.8689], ["O", 0.9054, 0.874, 0.5564], ["O", 0.4708, 0.5715, 0.8691], ["Ga", 0.5908, 0.8868, 0.8855], ["O", 0.0942, 0.3072, 0.5212], ["Ga", 0.2158, 0.8504, 0.54], ["Al", 0.4488, 0.3454, 0.6435], ["O", 0.7954, 0.0415, 0.7387], ["Al", 0.5368, 0.9903, 0.5337], ["O", 0.5731, 0.0446, 0.8982], ["O", 0.2655, 0.9304, 0.9495], ["O", 0.5799, 0.1576, 0.7852], ["Al", 0.3223, 0.0923, 0.5979], ["O", 0.8399, 0.9746, 0.9557], ["O", 0.2986, 0.9306, 0.5811], ["O", 0.8086, 0.4617, 0.9566], ["Ga", 0.0232, 0.4141, 0.7548], ["O", 0.9345, 0.6258, 0.5842], ["O", 0.8272, 0.459, 0.6448], ["O", 0.9792, 0.2546, 0.7468], ["O", 0.2327, 0.6929, 0.8925], ["O", 0.3482, 0.3612, 0.6852], ["Al", 0.9437, 0.9821, 0.7473], ["O", 0.2407, 0.0546, 0.6466], ["O", 0.5292, 0.8805, 0.6344], ["O", 0.0396, 0.5888, 0.4928], ["Ga", 0.4328, 0.7138, 0.5261], ["Ga", 0.2632, 0.2305, 0.8466], ["O", 0.3966, 0.2025, 0.6321], ["O", 0.8849, 0.226, 0.6603], ["Ga", 0.8043, 0.5606, 0.6914], ["Ga", 0.7335, 0.1778, 0.7653], ["O", 0.1276, 0.9685, 0.5195], ["Ga", 0.3042, 0.1782, 0.6819], ["Ga", 0.0101, 0.1852, 0.6949], ["O", 0.5535, 0.6891, 0.7911], ["O", 0.6815, 0.4547, 0.8169], ["Ga", 0.7097, 0.3035, 0.5573], ["Al", 0.9697, 0.9695, 0.5195], ["O", 0.3942, 0.0829, 0.8257], ["Ga", 0.5576, 0.6822, 0.7321], ["O", 0.4755, 0.4564, 0.7666]]}, "structure_after_r2scan": {"lattice_angstrom": [[11.336, 0.0, 0.0], [0.0, 11.336, 0.0], [0.0, 0.0, 31.854]], "sites_fractional": [["Ga", 0.0107, 0.0253, 0.4325], ["Ga", 0.2422, 0.2308, 0.4432], ["Ga", 0.9933, 0.4941, 0.4491], ["Ga", 0.2825, 0.7872, 0.4449], ["Ga", 0.4869, 0.0007, 0.4383], ["Ga", 0.7687, 0.2831, 0.449], ["Ga", 0.4679, 0.4863, 0.451], ["Ga", 0.8035, 0.8062, 0.4477], ["As", 0.1304, 0.3817, 0.404], ["As", 0.3752, 0.1319, 0.3949], ["As", 0.1311, 0.8768, 0.3994], ["As", 0.3757, 0.6296, 0.4038], ["As", 0.6267, 0.3918, 0.4064], ["As", 0.8651, 0.1426, 0.3981], ["As", 0.6398, 0.8858, 0.4027], ["As", 0.8816, 0.6365, 0.4049], ["Ga", 0.0052, 0.2592, 0.3568], ["Ga", 0.2524, 0.0006, 0.354], ["Ga", 0.0033, 0.7494, 0.3563], ["Ga", 0.2509, 0.5021, 0.3572], ["Ga", 0.5083, 0.2595, 0.3568], ["Ga", 0.7518, 0.006, 0.3547], ["Ga", 0.5096, 0.754, 0.3586], ["Ga", 0.7551, 0.5102, 0.3584], ["As", 0.125, 0.125, 0.3114], ["As", 0.375, 0.375, 0.3114], ["As", 0.125, 0.625, 0.3114], ["As", 0.375, 0.875, 0.3114], ["As", 0.625, 0.125, 0.3114], ["As", 0.875, 0.375, 0.3114], ["As", 0.625, 0.625, 0.3114], ["As", 0.875, 0.875, 0.3114], ["Ga", 0.0, 0.0, 0.2669], ["Ga", 0.25, 0.25, 0.2669], ["Ga", 0.0, 0.5, 0.2669], ["Ga", 0.25, 0.75, 0.2669], ["Ga", 0.5, 0.0, 0.2669], ["Ga", 0.75, 0.25, 0.2669], ["Ga", 0.5, 0.5, 0.2669], ["Ga", 0.75, 0.75, 0.2669], ["As", 0.125, 0.375, 0.2224], ["As", 0.375, 0.125, 0.2224], ["As", 0.125, 0.875, 0.2224], ["As", 0.375, 0.625, 0.2224], ["As", 0.625, 0.375, 0.2224], ["As", 0.875, 0.125, 0.2224], ["As", 0.625, 0.875, 0.2224], ["As", 0.875, 0.625, 0.2224], ["Ga", 0.0, 0.25, 0.1779], ["Ga", 0.25, 0.0, 0.1779], ["Ga", 0.0, 0.75, 0.1779], ["Ga", 0.25, 0.5, 0.1779], ["Ga", 0.5, 0.25, 0.1779], ["Ga", 0.75, 0.0, 0.1779], ["Ga", 0.5, 0.75, 0.1779], ["Ga", 0.75, 0.5, 0.1779], ["As", 0.125, 0.125, 0.1335], ["As", 0.375, 0.375, 0.1335], ["As", 0.125, 0.625, 0.1335], ["As", 0.375, 0.875, 0.1335], ["As", 0.625, 0.125, 0.1335], ["As", 0.875, 0.375, 0.1335], ["As", 0.625, 0.625, 0.1335], ["As", 0.875, 0.875, 0.1335], ["Ga", 0.9926, 0.0019, 0.0871], ["Ga", 0.2496, 0.2511, 0.0891], ["Ga", 0.9947, 0.4988, 0.0886], ["Ga", 0.2525, 0.7445, 0.0884], ["Ga", 0.5016, 0.9954, 0.0883], ["Ga", 0.7557, 0.2451, 0.0875], ["Ga", 0.4974, 0.4974, 0.0884], ["Ga", 0.7518, 0.7504, 0.0886], ["As", 0.1321, 0.3844, 0.0466], ["As", 0.3705, 0.116, 0.0438], ["As", 0.1152, 0.8583, 0.0448], ["As", 0.3676, 0.6124, 0.0417], ["As", 0.6197, 0.367, 0.0448], ["As", 0.8844, 0.1338, 0.0402], ["As", 0.6245, 0.8671, 0.0411], ["As", 0.8663, 0.6199, 0.0425], ["Ga", 0.1062, 0.2582, 0.9873], ["Ga", 0.234, 0.9896, 0.0044], ["Ga", 0.0189, 0.7104, 0.9986], ["Ga", 0.2471, 0.495, 0.9872], ["Ga", 0.5136, 0.2221, 0.0017], ["Ga", 0.7367, 0.0162, 0.0035], ["Ga", 0.5137, 0.7177, 0.0017], ["Ga", 0.7224, 0.5065, 0.9997], ["O", 0.1698, 0.4431, 0.7366], ["Ga", 0.1366, 0.9348, 0.6621], ["O", 0.7607, 0.8705, 0.6632], ["O", 0.2767, 0.7393, 0.504], ["Al", 0.6158, 0.1705, 0.9246], ["Ga", 0.9119, 0.1107, 0.9421], ["O", 0.1496, 0.2448, 0.6882], ["O", 0.8647, 0.3722, 0.8779], ["Al", 0.9209, 0.733, 0.8335], ["Ga", 0.603, 0.0661, 0.6099], ["O", 0.8998, 0.3695, 0.4683], ["O", 0.0205, 0.0538, 0.9047], ["O", 0.8009, 0.7438, 0.8013], ["O", 0.4237, 0.853, 0.8756], ["Ga", 0.925, 0.2733, 0.5174], ["O", 0.1057, 0.1352, 0.459], ["O", 0.7061, 0.7949, 0.9066], ["Ga", 0.4431, 0.2269, 0.5], ["O", 0.8163, 0.2137, 0.8125], ["O", 0.671, 0.9864, 0.5623], ["O", 0.9362, 0.8627, 0.8647], ["O", 0.2899, 0.1737, 0.4975], ["Ga", 0.3045, 0.4291, 0.7729], ["Ga", 0.8573, 0.843, 0.9179], ["Ga", 0.152, 0.3307, 0.5731], ["O", 0.4895, 0.2652, 0.9442], ["Ga", 0.2024, 0.6962, 0.7914], ["O", 0.9142, 0.9268, 0.4686], ["Ga", 0.1884, 0.4063, 0.6777], ["O", 0.0371, 0.701, 0.7973], ["O", 0.1605, 0.687, 0.7329], ["Ga", 0.5171, 0.4625, 0.5541], ["O", 0.3571, 0.4954, 0.9371], ["Ga", 0.7029, 0.2412, 0.6669], ["Ga", 0.2724, 0.6796, 0.6925], ["O", 0.5976, 0.5919, 0.9737], ["Ga", 0.9227, 0.345, 0.6238], ["O", 0.6171, 0.9302, 0.8298], ["O", 0.1131, 0.7392, 0.5674], ["O", 0.919, 0.5243, 0.7386], ["O", 0.3246, 0.3638, 0.8711], ["O", 0.6739, 0.469, 0.5695], ["O", 0.7073, 0.2872, 0.7266], ["Ga", 0.5452, 0.5357, 0.8184], ["O", 0.7343, 0.7637, 0.4952], ["Ga", 0.3266, 0.922, 0.8353], ["O", 0.5206, 0.8357, 0.5342], ["O", 0.4192, 0.4488, 0.6021], ["O", 0.3086, 0.2735, 0.7914], ["O", 0.5245, 0.0825, 0.4901], ["O", 0.1396, 0.1002, 0.9765], ["O", 0.2842, 0.1698, 0.9027], ["O", 0.9807, 0.2623, 0.9502], ["Ga", 0.5895, 0.4076, 0.7282], ["O", 0.6863, 0.6263, 0.6519], ["O", 0.1226, 0.4879, 0.8914], ["Al", 0.8542, 0.3367, 0.9318], ["O", 0.1922, 0.4939, 0.565], ["O", 0.711, 0.7282, 0.5846], ["Ga", 0.9836, 0.2093, 0.8054], ["Al", 0.9755, 0.7744, 0.5894], ["O", 0.2871, 0.8285, 0.7926], ["O", 0.2669, 0.5519, 0.8114], ["O", 0.3762, 0.6916, 0.5858], ["O", 0.6655, 0.5522, 0.7276], ["O", 0.6226, 0.8355, 0.7364], ["O", 0.7556, 0.2396, 0.5063], ["Ga", 0.0635, 0.5883, 0.5466], ["Ga", 0.3736, 0.8319, 0.6184], ["O", 0.0193, 0.3815, 0.8119], ["O", 0.5345, 0.3074, 0.5385], ["Al", 0.8995, 0.8166, 0.6768], ["O", 0.1249, 0.6035, 0.9718], ["O", 0.976, 0.7521, 0.9432], ["O", 0.6201, 0.1119, 0.9794], ["O", 0.9175, 0.6668, 0.6813], ["Ga", 0.9923, 0.6758, 0.7394], ["Ga", 0.9888, 0.4661, 0.8594], ["O", 0.6355, 0.0818, 0.6688], ["O", 0.0838, 0.3702, 0.6254], ["O", 0.5761, 0.3564, 0.6712], ["Ga", 0.3227, 0.803, 0.9183], ["O", 0.3859, 0.8974, 0.461], ["Ga", 0.679, 0.9584, 0.7034], ["Ga", 0.2868, 0.5267, 0.8746], ["Ga", 0.7688, 0.5716, 0.6012], ["Ga", 0.1846, 0.05, 0.9194], ["O", 0.428, 0.66, 0.6998], ["O", 0.9788, 0.0285, 0.797], ["O", 0.4737, 0.5608, 0.5104], ["O", 0.1926, 0.9503, 0.8673], ["O", 0.9704, 0.1183, 0.528], ["O", 0.1101, 0.1666, 0.8372], ["O", 0.8716, 0.3323, 0.5699], ["Al", 0.3455, 0.3118, 0.9248], ["O", 0.9349, 0.8344, 0.7305], ["O", 0.0056, 0.8552, 0.6379], ["O", 0.7744, 0.202, 0.9278], ["Ga", 0.0396, 0.9914, 0.8507], ["Al", 0.1382, 0.1395, 0.5168], ["Ga", 0.078, 0.6392, 0.9145], ["O", 0.2049, 0.174, 0.572], ["O", 0.3976, 0.3459, 0.4631], ["Ga", 0.2951, 0.5598, 0.603], ["Ga", 0.4931, 0.5839, 0.9279], ["O", 0.6719, 0.2181, 0.6075], ["O", 0.2245, 0.5595, 0.6551], ["O", 0.0313, 0.0214, 0.7028], ["Ga", 0.5602, 0.0906, 0.8422], ["O", 0.4478, 0.7365, 0.9471], ["O", 0.949, 0.6214, 0.871], ["Ga", 0.6606, 0.8093, 0.7952], ["O", 0.3804, 0.1027, 0.7227], ["Ga", 0.6463, 0.7734, 0.6346], ["O", 0.4644, 0.0676, 0.5766], ["Ga", 0.4119, 0.1544, 0.7733], ["Ga", 0.7305, 0.8382, 0.5439], ["Ga", 0.7326, 0.3247, 0.8463], ["O", 0.2396, 0.3346, 0.9654], ["O", 0.2541, 0.8152, 0.6601], ["O", 0.6146, 0.2327, 0.8691], ["O", 0.8986, 0.8726, 0.5566], ["O", 0.4698, 0.5663, 0.8698], ["Ga", 0.5857, 0.8804, 0.8868], ["O", 0.0883, 0.3053, 0.5217], ["Ga", 0.209, 0.8485, 0.54], ["Al", 0.4426, 0.3448, 0.6439], ["O", 0.7908, 0.0375, 0.7389], ["Al", 0.53, 0.9879, 0.5345], ["O", 0.5687, 0.0382, 0.8991], ["O", 0.2632, 0.9259, 0.9496], ["O", 0.5765, 0.1497, 0.7858], ["Al", 0.3152, 0.0902, 0.5984], ["O", 0.8362, 0.9705, 0.956], ["O", 0.2919, 0.9282, 0.5814], ["O", 0.805, 0.4568, 0.9564], ["Ga", 0.0179, 0.4099, 0.7559], ["O", 0.9278, 0.6229, 0.5842], ["O", 0.8231, 0.4564, 0.6451], ["O", 0.9743, 0.2507, 0.7472], ["O", 0.2291, 0.6888, 0.8929], ["O", 0.3433, 0.3604, 0.6859], ["Al", 0.939, 0.9785, 0.7479], ["O", 0.2365, 0.0506, 0.6475], ["O", 0.5219, 0.8742, 0.6355], ["O", 0.0363, 0.5858, 0.4926], ["Ga", 0.4269, 0.7124, 0.5261], ["Ga", 0.2584, 0.2267, 0.8474], ["O", 0.3869, 0.2039, 0.6317], ["O", 0.8789, 0.2237, 0.6612], ["Ga", 0.7987, 0.5568, 0.6916], ["Ga", 0.7289, 0.1729, 0.7661], ["O", 0.121, 0.9673, 0.52], ["Ga", 0.2993, 0.1763, 0.6823], ["Ga", 0.0049, 0.1821, 0.6954], ["O", 0.5504, 0.6823, 0.7918], ["O", 0.6737, 0.4443, 0.8163], ["Ga", 0.7037, 0.3019, 0.5576], ["Al", 0.9627, 0.9677, 0.5195], ["O", 0.391, 0.0749, 0.8255], ["Ga", 0.5525, 0.6771, 0.733], ["O", 0.4695, 0.4527, 0.7669]]}, "definitions": "The barrier for holes is the channel's valence edge less the insulator's, and that for electrons is the insulator's conduction edge less the channel's. By our own rule, the glass's valence edge passes over one filled level for every 20 anions, which in oxides usually puts it 0.2 to 0.7 eV under the highest, and with nitrogen can put it further. Its conduction edge passes over up to as many empty levels that are spread over fewer than ten atoms.", "run_times": ["r²SCAN and HSE06 on the channel's crystal in our DFT code (8 atoms): 46 s on 16 vCPUs (Intel Xeon).", "melt, quench and vibrations of the glass with PET-MAD, 6 runs (125 atoms): 2,249 to 2,821 s each on 4 vCPUs (AMD EPYC).", "r²SCAN relaxation of the glass in our DFT code, 6 runs (125 atoms): 115 to 425 s each on 16 vCPUs (AMD EPYC, Intel Xeon).", "levels of the glass in our DFT code, once with HSE06 and twice with dielectric-dependent PBE0, 6 runs (125 atoms): 427 to 849 s each on 16 vCPUs (AMD EPYC, Intel Xeon).", "melt and quench of the insulator on the channel with PET-MAD, 10 runs (250 atoms): 1,284 to 1,690 s each on 16 vCPUs (AMD EPYC).", "r²SCAN relaxation of the stack in our DFT code, 10 runs (250 atoms): 217 to 850 s each on 16 vCPUs (AMD EPYC, Intel Xeon)."]}